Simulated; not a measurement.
{"formula": "Ge7Si25", "space_group": "P1", "property": "point defect", "of": {"defect": "In on Ge's site", "site": ["Ge", "1a", 0.9951, 0.9949, 0.2534]}, "method": {"name": "HSE06 supercell at one k-point, with the atoms held where r²SCAN left them after a search in PBEsol, and corrected for its size", "program": "VASP 6.6.1, with our DFT code for the band gap and the permittivities, and pydefect 0.10.1 for the correction", "known_error": "Only two deep acceptors' levels were checked, which were 0.06 and 0.13 eV deeper than measured."}, "notes": ["Only the nearest neighbours are listed, so longer bonds may be left out."], "caution": "Some of these results are doubtful; see the notes after them.", "structure": {"cell": {"a": 6.721, "b": 6.722, "c": 15.523, "alpha": 90, "beta": 90, "gamma": 70.53}, "sites": [["Ge", "1a", 0, 0, 0], ["Ge", "1a", 0.0003, 0.5004, 0.1248], ["Ge", "1a", 0.3725, 0.873, 0.7513], ["Ge", "1a", 0.3789, 0.8723, 0.2521], ["Ge", "1a", 0.8712, 0.3775, 0.2544], ["Ge", "1a", 0.8729, 0.3722, 0.751], ["Ge", "1a", 0.9951, 0.9949, 0.2534], ["Si", "1a", -0.0001, 0.4999, 0.3804], ["Si", "1a", -0.0005, 0.4994, 0.625], ["Si", "1a", -0.0003, 0.4998, 0.8767], ["Si", "1a", 0.3733, 0.3736, 0.3782], ["Si", "1a", 0.373, 0.3732, 0.6259], ["Si", "1a", 0.3732, 0.3735, 0.8771], ["Si", "1a", 0.3729, 0.8734, 0.5022], ["Si", "1a", 0.3786, 0.8727, 0.0012], ["Si", "1a", 0.3792, 0.3729, 0.1258], ["Si", "1a", 0.4953, 0.4953, 0.2525], ["Si", "1a", 0.4949, 0.4948, 0.7514], ["Si", "1a", 0.5003, 0.0002, 0.1249], ["Si", "1a", 0.4998, -0.0002, 0.3795], ["Si", "1a", 0.4995, -0.0004, 0.625], ["Si", "1a", 0.4999, -0.0003, 0.8775], ["Si", "1a", 0.5, 0.4998, 0.0009], ["Si", "1a", 0.4995, 0.4995, 0.5021], ["Si", "1a", 0.8705, 0.8768, 0.1257], ["Si", "1a", 0.8716, 0.3773, 0.9991], ["Si", "1a", 0.8722, 0.8719, 0.3808], ["Si", "1a", 0.8722, 0.8718, 0.8747], ["Si", "1a", 0.8733, 0.3726, 0.5026], ["Si", "1a", 0.8728, 0.8726, 0.6259], ["Si", "1a", 0.9948, 0.9947, 0.7506], ["Si", "1a", 0.9995, 0.9994, 0.503]], "relaxed_in": "r²SCAN", "starting_structure": "a calculated one from the Open Quantum Materials Database"}, "values": {"host_band_gap_eV": 1.06, "stable_charges": [0, -1], "transition_levels": [{"charges": "0/-1", "above_valence_band_eV": null, "below_conduction_band_eV": null}]}, "ground_state": {"method": "r²SCAN", "program": "our DFT code", "energy_above_hull_meV_per_atom": 6, "magnetic_order": "none"}, "notes_on_the_results": {"notes": ["Charges from +1 to −1 were calculated, in a supercell of 96 atoms whose images lie 11.0 Å apart. There, at one mean-value k-point, away from Γ, VASP relaxed eight defect structures with PBEsol, and then, with r²SCAN, the best at each charge that the defect held. A relaxation stops, often at its first step in the second functional, once it is predicted to gain under 4 meV more in the first or 8 meV in the second, and that gain is counted. One that runs out of steps may have up to 50 meV left. The size correction (after Kumagai and Oba) uses a static permittivity of 12.3. Of three sites it is on the one that is lowest at a charge of −1, by 0.02 and 0.07 eV in PBEsol. Its other charges were started only there, and on another site its levels may differ. Of the seven sites that Ge has, only three were calculated.", "VASP then ran HSE06 on two of the defect's structures and on the perfect cell, with the atoms held. Those are the states that were stable in r²SCAN or might become so, and the hybrid hasn't tested any other charge. The valence-band top is the perfect cell's highest level, moved by r²SCAN's step from its k-point to the true top, and the gap of 1.1 eV is HSE06's by our DFT code.", "A carrier is widely spread in the hybrid. In so small a cell its exchange with itself and the size correction then make its level too deep, so that isn't settled. In our tests such acceptors came out 0.15 to 0.35 eV deeper than measured.", "As the Fermi level rises through the gap, the defect's charge goes from 0 to −1. (0/−1) isn't settled, and came out 0.20 eV above the valence-band top and 0.86 eV below the conduction-band bottom. No positive state was found to be stable in the gap.", "Counting from the valence-band top, the study from r²SCAN's energies, in the same gap, has (0/−1) shallow, about 0.029 eV from the valence-band top by a hydrogen-like model.", "At a charge of −1, it has 2 Si at 2.50 Å and 2 Ge at 2.54 Å, where Ge had 2 Si at 2.39 Å and 2 Ge at 2.43 Å. At a charge of 0, with one unpaired electron, it has 2 Si at 2.53 Å and 2 Ge at 2.54 to 2.58 Å, where Ge had 2 Si at 2.39 Å and 2 Ge at 2.43 Å.", "At a charge of 0 a carrier has a wide orbital, which in so small a cell gains up to 0.07 eV too much by exchange with itself, so it may be bound that much less.", "The remaining notes are on the crystal's structure and ground state.", "At its size, the gap in r²SCAN is typically 20 to 40% too narrow, by our tests, and can be under half the real one."]}, "run_times": {"this_property": ["Our DFT code, r²SCAN single point (32 atoms, 18 k-points): 12 s on 16 vCPUs (AMD EPYC).", "Our DFT code, HSE06 single point with band energies (32 atoms, 18 k-points, bands at 4 k-points): 5.1 min on 32 vCPUs (AMD EPYC).", "Our DFT code, r²SCAN single point with band energies (32 atoms, 40 k-points, bands at 4 k-points): 24 s on 16 vCPUs (AMD EPYC).", "Our DFT code, r²SCAN DFPT Γ-point phonons, permittivity and Born charges with their ground state (32 atoms, 32 k-points, 147-point k-mesh for the density and further k-points of its own for the field's response): 22 min on 16 vCPUs (AMD EPYC).", "pydefect, finite-size charge corrections, 8 runs: 1 to 3 s each on 4 vCPUs (AMD EPYC), summing to 20 s.", "Its runs, timed or not, include those on the perfect crystal, and the semilocal search for the defect's structures."]}}